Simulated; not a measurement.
{"formula": "EuPd2In7", "space_group": "I4/mmm", "property": "electric field gradients and quadrupole couplings", "method": {"name": "r²SCAN", "program": "our DFT code", "known_error": "In our tests on 74 crystals, none a known magnet or with a U, 83 quadrupole couplings lay typically 10% from the measured ones, but small ones can be far off, and in four salts with nearly degenerate d orbitals Fe's Mössbauer splittings were mostly 1.6 to 3 times too large."}, "notes": ["The gradients are for atoms at rest. Vzz is the tensor's principal value of largest size. A coupling is the size of eQVzz/h, for the isotope's tabulated quadrupole moment Q (Stone, IAEA, INDC(NDS)-0833, 2021). A site's number counts its element's sites in the structure's order.", "Spin–orbit coupling is left out, which can move the gradients at and beside Eu and In. In our tests it moved some heavy elements' by next to nothing, and Bi's in Bi₂Se₃ by over half.", "The gradient at Pd is what is left of large parts that cancel. In our repeats of gradients over 0.3 × 10²¹ V/m² that passed our other checks, our DFT code's and VASP's sizes differed by over a quarter at 3 of 36 sites of Pd and 12 of 55 of Pt.", "We haven't compared a gradient at Eu with measurement, so the known error doesn't cover it.", "The gradients are those of the magnetic state, whose order, uneven filling of the orbitals or slight distortion can give a site a gradient or an asymmetry that the structure's symmetry forbids. Where it makes a site's atoms differ, the largest is given. An NQR line leaves out the hyperfine field of that order, which would split it.", "The remaining notes are on the crystal's structure and ground state.", "r²SCAN puts Eu's filled 4f levels too high, which narrows the gap of a compound of divalent Eu or closes it, and its volume can be 5% too small.", "r²SCAN can choose the wrong magnetic order in a metal."], "caution": "Some of these results are doubtful; see the notes after them.", "values": {"sites": {"Eu": {"Vzz_1e21_V_per_m2": 1.99, "asymmetry": 0.02, "isotope": "151Eu", "quadrupole_coupling_size_MHz": 43.4, "highest_NQR_line_MHz": 13.0}, "Pd": {"Vzz_1e21_V_per_m2": -2.15, "asymmetry": 0.0, "isotope": "105Pd", "quadrupole_coupling_size_MHz": 34.3, "highest_NQR_line_MHz": 10.3}, "In1": {"Vzz_1e21_V_per_m2": 9.55, "asymmetry": 0.0, "Vzz_axis": "along c", "isotope": "115In", "quadrupole_coupling_size_MHz": 178, "highest_NQR_line_MHz": 29.7}, "In2": {"Vzz_1e21_V_per_m2": -4.24, "asymmetry": 0.01, "Vzz_axis": "along c (towards a neighbouring In)", "isotope": "115In", "quadrupole_coupling_size_MHz": 79.1, "highest_NQR_line_MHz": 13.2}, "In3": {"Vzz_1e21_V_per_m2": 16.4, "asymmetry": 0.42, "Vzz_axis": "at right angles to c", "isotope": "115In", "quadrupole_coupling_size_MHz": 306, "highest_NQR_line_MHz": 50.2}}}, "structure": {"cell": {"a": 4.632, "c": 21.783}, "sites": [["Eu", "2a", 0, 0, 0], ["Pd", "4e", 0, 0, 0.1742], ["In", "2b", 0, 0, 0.5], ["In", "4d", 0, 0.5, 0.25], ["In", "8g", 0, 0.5, 0.1073]], "relaxed_in": "r²SCAN", "starting_structure": "a calculated one, made by putting other elements into a structure from the Materials Project or the Crystallography Open Database and relaxing it with the learned potential PET-OMat"}, "ground_state": {"method": "r²SCAN", "program": "our DFT code", "energy_above_hull_meV_per_atom": 7, "magnetic_order": "antiferromagnetic"}, "notes_on_the_results": {"notes": ["At In2, a coarser mesh of k-points changes the gradient by 6%.", "By Löwdin's projections, In1's p orbital along the axis of Vzz holds 0.57 electrons, and the two across it 0.68 each on average; In2's p orbital along the axis of Vzz holds 0.68 electrons, and the two across it 0.63 each on average; In3's p orbital along the axis of Vzz holds 0.50 electrons, and the two across it 0.70 each on average. These counts move charge from anions to cations, so they compare only between sites with like neighbours, and to about 0.03 electron. In our tests such counts followed large changes of a gradient, but not always those of about 10%.", "At Eu and Pd, a coarser mesh of k-points may change the gradient by up to a quarter, or by 0.04 × 10²¹ V/m² where it is small."]}, "run_times": {"this_property": ["Our DFT code, r²SCAN single point with electric field gradients, 2 runs (20 atoms, spin-polarised): 71 s (216 k-points) and 2.2 min (400 k-points) on 16 vCPUs (Intel Xeon).", "Our DFT code, r²SCAN single point (20 atoms, 256 k-points, spin-polarised): 9.9 min on 16 vCPUs (Intel Xeon).", "Together these used 3.5 vCPU-hours."]}}